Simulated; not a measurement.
{"series": "Loss of an alkene from OiPr in MH(OiPr), in the gas", "what_changes": "the central atom, M", "about": "These values are gathered from the members' own records, and the series may have further members that aren't given here. A pair of members is compared in the methods that have both. The methods disagree on it if two put it in opposite orders, each by more than any stated margin, and it's otherwise too close to tell if one is within that margin. Signs are counted likewise. A percentage is null where the mean size is within the margin. Agreement between methods doesn't show that they're right.", "quantities": [{"quantity": "the reaction's enthalpy at 298 K, in kJ/mol", "methods_and_checks": ["Single points, in Gaussian bases, on PBE0-D3(BJ) structures, with shared vibrational and spin–orbit terms. CCSD(T) is in a triple-zeta basis, with MP2's correction to quadruple zeta. A member may never have been made. The check that follows covers only the members that are marked as within it. On 16 measured enthalpies of reductive elimination (of H2, CH4, SiH4 or a halogen, mostly from groups 13 and 14), ωB97M-V is off by a mean of 11 kJ/mol (3.7%), and passes the marks that were set beforehand."], "members": [{"member": "ZnH(OiPr)", "ωB97M-V": 54.0, "PBE0-D3(BJ)": 63.7, "r²SCAN-D4": 60.7, "ωB97M(2)": 57.7, "CCSD(T)": 57.7}, {"member": "SeH(OiPr)", "ωB97M-V": 71.5, "PBE0-D3(BJ)": 80.1, "r²SCAN-D4": 77.3, "ωB97M(2)": 75.8, "CCSD(T)": 70.9}], "agreement": {"margin": 4.0, "all methods": {"on_each_member's_sign": {"agree": 2, "disagree": 0}, "on_each_pair's_order": {"agree": 1, "disagree": 0}}, "PBE0-D3(BJ) against ωB97M-V": {"on_each_member's_sign": {"agree": 2, "disagree": 0}, "on_each_pair's_order": {"agree": 1, "disagree": 0}, "mean_difference": 9.15, "mean_absolute_difference_as_percent_of_the_mean_size": 14.6, "mean_absolute_difference_in_changes_between_members_as_percent_of_their_mean_size": 6.3}, "r²SCAN-D4 against ωB97M-V": {"on_each_member's_sign": {"agree": 2, "disagree": 0}, "on_each_pair's_order": {"agree": 1, "disagree": 0}, "mean_difference": 6.25, "mean_absolute_difference_as_percent_of_the_mean_size": 10.0, "mean_absolute_difference_in_changes_between_members_as_percent_of_their_mean_size": 5.1}, "ωB97M(2) against ωB97M-V": {"on_each_member's_sign": {"agree": 2, "disagree": 0}, "on_each_pair's_order": {"agree": 1, "disagree": 0}, "mean_difference": 4.0, "mean_absolute_difference_as_percent_of_the_mean_size": 6.4, "mean_absolute_difference_in_changes_between_members_as_percent_of_their_mean_size": 3.4}, "CCSD(T) against ωB97M-V": {"on_each_member's_sign": {"agree": 2, "disagree": 0}, "on_each_pair's_order": {"agree": 1, "disagree": 0}, "mean_difference": 1.55, "mean_absolute_difference_as_percent_of_the_mean_size": 3.4, "mean_absolute_difference_in_changes_between_members_as_percent_of_their_mean_size": 24.6}}}, {"quantity": "the saddle point's enthalpy over the separate reactants at 298 K, in kJ/mol", "methods_and_checks": ["Single points, in Gaussian bases, on PBE0-D3(BJ) structures, with shared vibrational and spin–orbit terms. CCSD(T) is in a triple-zeta basis, with MP2's correction to quadruple zeta. A member may never have been made. The check that follows covers only the members that are marked as within it. A check on 9 measured activation energies (of β-hydride elimination from alkyls of B, Al and Ga, and of the decay of SiH4, Si2H6 and GeH4) missed its marks, as only 5 gave a saddle in PBE0. With ωB97M-V added for such saddles, 9 of the same cases give one, and ωB97M-V is off by a mean of 10 kJ/mol (6.3%), and most on Si2H6, whose saddle lies under its products. Its changes between like molecules are 83% off, and too few are clear for a verdict."], "members": [{"member": "ZnH(OiPr)", "ωB97M-V": 254.1, "PBE0-D3(BJ)": 248.0, "r²SCAN-D4": 235.8, "ωB97M(2)": 254.7, "CCSD(T)": 258.1}, {"member": "SeH(OiPr)", "ωB97M-V": 237.9, "PBE0-D3(BJ)": 222.5, "r²SCAN-D4": 201.3, "ωB97M(2)": 237.9, "CCSD(T)": 238.0}], "agreement": {"margin": 4.0, "all methods": {"on_each_member's_sign": {"agree": 2, "disagree": 0}, "on_each_pair's_order": {"agree": 1, "disagree": 0}}, "PBE0-D3(BJ) against ωB97M-V": {"on_each_member's_sign": {"agree": 2, "disagree": 0}, "on_each_pair's_order": {"agree": 1, "disagree": 0}, "mean_difference": -10.8, "mean_absolute_difference_as_percent_of_the_mean_size": 4.4, "mean_absolute_difference_in_changes_between_members_as_percent_of_their_mean_size": 57.4}, "r²SCAN-D4 against ωB97M-V": {"on_each_member's_sign": {"agree": 2, "disagree": 0}, "on_each_pair's_order": {"agree": 1, "disagree": 0}, "mean_difference": -27.4, "mean_absolute_difference_as_percent_of_the_mean_size": 11.2, "mean_absolute_difference_in_changes_between_members_as_percent_of_their_mean_size": 113.0}, "ωB97M(2) against ωB97M-V": {"on_each_member's_sign": {"agree": 2, "disagree": 0}, "on_each_pair's_order": {"agree": 1, "disagree": 0}, "mean_difference": 0.3, "mean_absolute_difference_as_percent_of_the_mean_size": 0.1, "mean_absolute_difference_in_changes_between_members_as_percent_of_their_mean_size": 3.7}, "CCSD(T) against ωB97M-V": {"on_each_member's_sign": {"agree": 2, "disagree": 0}, "on_each_pair's_order": {"agree": 1, "disagree": 0}, "mean_difference": 2.05, "mean_absolute_difference_as_percent_of_the_mean_size": 0.8, "mean_absolute_difference_in_changes_between_members_as_percent_of_their_mean_size": 24.1}}}]}